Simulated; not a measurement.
{"formula": "BaCuAsS4", "space_group": "I-4", "property": "Raman spectrum", "method": {"name": "harmonic modes at Γ, from force constants by displacements in r²SCAN+rVV10, and Born charges and Raman tensors by perturbation theory in r²SCAN, with Placzek's formula for a powder's areas at 532 nm and 300 K, off resonance", "program": "The DFT code, with our own scripts for the modes, their symmetries and their areas", "known_error": "In our tests on 40 insulators, half of 110 measured Raman lines were met within 1.4%, and nine in ten within 7%; the line of largest area was the one that is measured strongest in 8 of 10 crystals (whose spectra we took from memory), and no efficiency was set against a measured one."}, "notes": ["Strongest means of largest area. Widths aren't calculated, and a narrow line may stand taller.", "Only a few kinds of bond are examined in naming a mode's motion, so it may also stretch others.", "Copper's filled 3d levels lie too high in r²SCAN, which often makes the gap far too narrow, so the electrons' response may be several times too large.", "Stability away from Γ wasn't calculated.", "The remaining notes are on the crystal's structure and ground state.", "r²SCAN+rVV10 puts Cu's and Ag's filled d levels too high, so such a compound's gap is typically 0.6 to 1.1 eV too narrow, and can close."], "caution": "Some of these results are doubtful; see the notes after them.", "values": {"lines_allowed_by_symmetry": 13, "strongest_line_cm-1": 358, "strongest_line_percent_of_area": 50, "strongest_line_efficiency_1e-9_per_cm_per_sr": 19000, "total_efficiency_1e-9_per_cm_per_sr": 38000, "lines": [{"frequency_cm-1": 60, "symmetry": "E", "area_percent_of_strongest": 19, "kinetic_energy_and_motion": "S 71%"}, {"frequency_cm-1": 70, "symmetry": "B", "area_percent_of_strongest": 1, "kinetic_energy_and_motion": "Ba 61%, Cu 23%"}, {"frequency_cm-1": 102, "symmetry": "E", "area_percent_of_strongest": 9, "kinetic_energy_and_motion": "Ba 41%, Cu 32%"}, {"frequency_cm-1": 120, "symmetry": "A", "area_percent_of_strongest": 17, "kinetic_energy_and_motion": "S 100%"}, {"frequency_cm-1": 131, "symmetry": "B", "area_percent_of_strongest": "<1", "kinetic_energy_and_motion": "Cu 56%, As 22%, S 19%"}, {"frequency_cm-1": 165, "symmetry": "B", "area_percent_of_strongest": "<1", "kinetic_energy_and_motion": "S 74%, As 24%"}, {"frequency_cm-1": 170, "symmetry": "E", "area_percent_of_strongest": "<1", "kinetic_energy_and_motion": "S 45%, Cu 28%, As 17%"}, {"frequency_cm-1": 244, "symmetry": "A", "area_percent_of_strongest": 4, "kinetic_energy_and_motion": "S 100%"}, {"frequency_cm-1": 287, "symmetry": "E", "area_percent_of_strongest": 18, "kinetic_energy_and_motion": "S 68%, As 19%; stretches Cu–S"}, {"frequency_cm-1": 306, "symmetry": "B", "area_percent_of_strongest": 9, "kinetic_energy_and_motion": "S 90%"}, {"frequency_cm-1": 358, "symmetry": "A", "area_percent_of_strongest": 100, "kinetic_energy_and_motion": "S 100%; stretches As–S and Cu–S"}, {"frequency_cm-1": 360, "symmetry": "B", "area_percent_of_strongest": 2, "kinetic_energy_and_motion": "S 77%, As 22%; stretches As–S"}, {"frequency_cm-1": 381, "symmetry": "E", "area_percent_of_strongest": 19, "kinetic_energy_and_motion": "S 72%, As 27%; stretches As–S"}], "optical_modes_by_where_symmetry_allows_them": {"Raman": "3A", "Raman and infrared": "5B + 5E"}, "mean_electronic_permittivity": 6.37}, "structure": {"cell": {"a": 6.86, "c": 7.837}, "sites": [["Ba", "2a", 0, 0, 0], ["Cu", "2b", 0, 0, 0.5], ["As", "2c", 0, 0.5, 0.25], ["S", "8g", 0.1514, 0.2479, 0.3664]], "relaxed_in": "r²SCAN+rVV10", "starting_structure": "a calculated one from the Alexandria database"}, "ground_state": {"method": "r²SCAN+rVV10", "program": "dft", "energy_above_hull_meV_per_atom": 115, "magnetic_order": "none"}, "notes_on_the_results": {"notes": ["In the vibration at 358 cm⁻¹, with the largest move of an atom taken as 0.1 Å, the first-order changes of length include +0.09 Å for As–S (2.21 Å long) and −0.08 Å for Cu–S (2.25 Å long).", "With a least direct gap of only 1.25 eV in r²SCAN+rVV10, the Raman strengths are rough, and in our test a gap of 1.2 eV gave ZnO the wrong strongest line. They grow fast as a gap narrows, so any error in the gap shows in them, and a laser of 2.33 eV that is near the real gap, or above it, gives other strengths, by resonance.", "Polar modes are given at their transverse frequencies, with only the Raman area that is scattered within about 15 cm⁻¹ of those. Their longitudinal and oblique waves scatter at other frequencies, up to 389 cm⁻¹, and are left out of the lines, the total and the shares."]}, "run_times": {"this_property": ["r²SCAN+rVV10 finite-difference Γ-point phonons with their ground state (7 atoms, 5×5×5 k-mesh): 82 s on 16 vCPUs (Intel Xeon).", "r²SCAN DFPT permittivity and Born charges with their ground state (7 atoms, 5×5×5 k-mesh, further k-points of its own for the field's response): 11 s on 16 vCPUs (AMD EPYC).", "r²SCAN DFPT Raman tensors and χ⁽²⁾ with their ground state (7 atoms, 4×4×4 k-mesh, further k-points of its own for the field's response): 61 s on 16 vCPUs (Intel Xeon).", "Together these used 41 vCPU-minutes."]}}